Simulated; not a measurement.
{"formula": "InAl2Sb3", "space_group": "Cc", "property": "surface energy and band edges", "of": {"face": "(1 1 0)", "terminations": ["Sb, with In at 0.27 Å and Sb at 1.16 Å beneath it as cut", "In, with Sb at 0.26 Å and Al at 1.06 Å beneath it as cut"]}, "method": {"name": "r²SCAN+rVV10 on a slab", "program": "dft"}, "notes": ["The cut breaks 5.2 In–Sb (2.80 to 2.82 Å) and 3.4 Al–Sb (2.66 to 2.68 Å) bonds per nm², for the two new faces together.", "The slab's two sides differ, so its energy and stress are their means, and any pair of numbers is in the order of the terminations.", "The slab is bare and stoichiometric. A learned potential (PET-OMat) chose its cut.", "The values leave out spin–orbit coupling.", "The remaining notes are on the crystal's structure and ground state.", "The gap in r²SCAN+rVV10 is typically 20 to 30% too narrow, by our tests.", "With spin–orbit coupling a gap in r²SCAN+rVV10 is usually too narrow, so it needn't be nearer the real one than the gap without."], "caution": "Some of these results are doubtful; see the notes after them.", "values": {"mean_surface_energy_J_per_m2": null, "ionisation_energy_eV": null, "electron_affinity_eV": null}, "structure": {"cell": {"a": 7.675, "b": 13.308, "c": 7.675, "beta": 109.31}, "sites": [["In", "4a", 0, 0.0856, 0], ["Al", "4a", 0.0003, 0.253, 0.5006], ["Al", "4a", 0.0006, 0.4171, 1.0001], ["Sb", "4a", 0.1111, 0.4177, 0.3686], ["Sb", "4a", 0.1311, 0.2583, 0.8701], ["Sb", "4a", 0.1344, 0.0909, 0.3869]], "relaxed_in": "r²SCAN+rVV10", "starting_structure": "a calculated one from the Alexandria database", "slab": {"atoms": 36, "thickness_A": 19.1, "surface_cell": {"a": 7.67, "b": 7.68, "gamma": 99.5}}}, "ground_state": {"method": "r²SCAN+rVV10", "program": "dft", "energy_above_hull_meV_per_atom": 1, "magnetic_order": "none"}, "notes_on_the_results": {"notes": ["As cut, the slab has an electric field inside, from a polar cut or from charge that passes between its sides, and it wasn't relaxed. Another termination of this face needn't have one. Such a field tilts a slab's levels, and makes its energy depend on its thickness. So its figures are unreliable, and none is given as a value."], "on_the_method": {"known_error": "None applies, since it gives no value."}}, "run_times": {"this_property": ["The learned potential PET-OMat, first guess at the structure, which DFT may not use (12 atoms): 7 s on 4 vCPUs (AMD EPYC).", "The learned potential PET-OMat, screening and relaxations of candidate slabs, 5 runs (at most 128 atoms): from 61 s (1 face) to 5.6 min (15 faces) on 16 vCPUs, summing to 10 min.", "r²SCAN+rVV10 relaxation in a fixed cell, 6 runs (cell with vacuum): from 32 s (24 atoms, 9 k-points, 4 steps) to 7.3 min (120 atoms, 6 k-points, 8 steps) on 16 vCPUs (AMD EPYC), summing to 16 min.", "r²SCAN+rVV10 single point, 32 runs: from 14 s (24 atoms, 24 k-points) to 10 min (120 atoms, 24 k-points, cell with vacuum) on 16 vCPUs, summing to 57 min.", "r²SCAN+rVV10 single point, 6 runs: from 15 s (12 atoms, 36 k-points) to 29 s (24 atoms, 4 k-points, cell with vacuum) on 4 vCPUs (AMD EPYC), summing to 1.9 min.", "r²SCAN+rVV10 single point with band energies, 3 runs (cell with vacuum): from 50 s (36 atoms, 9 k-points, bands at 20 k-points) to 7.3 min (120 atoms, 6 k-points, bands at 14 k-points) on 16 vCPUs (AMD EPYC), summing to 10 min.", "r²SCAN+rVV10 single point with band energies, 2 runs (12 atoms, bands at 1 k-point): 12 s (3×3×3 k-mesh) and 16 s (36 k-points) on 4 vCPUs (AMD EPYC).", "HSE06 single point with band energies (12 atoms, 36 k-points, bands at 2 k-points): 33 s on 16 vCPUs (AMD EPYC).", "HSE06 single point, 2 runs (cell with vacuum): 5.0 min (24 atoms, 4 k-points) and 26 min (36 atoms, 6 k-points) on 16 vCPUs (AMD EPYC).", "HSE06 single point (72 atoms, 4 k-points, cell with vacuum): 38 min on 32 vCPUs (AMD EPYC).", "Together these used 54 vCPU-hours.", "These runs were for 8 cuts of its faces together."]}}